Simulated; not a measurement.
{"formula": "C7H7Cl2CuNO", "space_group": "P-1", "property": "refractive index and optical absorption", "method": {"name": "r²SCAN+rVV10 by independent particles, moved to HSE06's gap, without excitons, local fields, phonons or spin–orbit coupling", "program": "dft", "known_error": "We have no test on magnets, and in our tests on 54 other crystals with direct gaps over 1.2 eV, it missed the refractive index measured below the gap by 3% on average."}, "notes": ["The onsets share the error of HSE06's gap. In our tests on nine magnetic oxides of copper, HSE06's gap was always wider than the measured one, by 1.4 eV on average.", "Coordinates of k are in the reciprocal axes of the conventional cell.", "The remaining notes are on the crystal's structure and ground state.", "r²SCAN binds monovalent Cu in oxides too weakly against divalent Cu and the metal, by about 0.1 eV for each Cu atom in our test against measurement. So it makes Cu₂O unstable against CuO and Cu, though the real one is stable. r²SCAN binds monovalent Cu in halides too weakly against divalent Cu and the metal, by 0.3 to 0.5 eV for each Cu atom in our tests against measurement. So it makes the real CuCl, CuBr and CuI unstable, and halides with less Cu too stable.", "Without a U, the gap in r²SCAN+rVV10 of a compound with moments on an open d shell can be several times too narrow.", "r²SCAN+rVV10 can choose the wrong magnetic order, or give one to a crystal that really has none."], "caution": "Some of these results are doubtful; see the notes after them.", "values": {"refractive_index_at_long_wavelengths": 1.82, "electronic_permittivity": 3.3, "refractive_index_at_589_nm": 1.87, "refractive_index_at_589_nm_by_polarisation": {"at 33° from b": 1.65, "at 51° from a": 1.94, "at 14° from c": 2.0}, "birefringence_at_long_wavelengths": 0.316, "birefringence_at_589_nm": 0.354, "abbe_number": 20, "onset_of_direct_absorption_at_1_per_μm_eV": 3.71, "onset_above_band_gap_eV": 0.58, "onset_of_direct_absorption_at_10_per_μm_eV": 4.27, "direct_absorption_at_589_nm_per_μm": 0, "efficiency_of_an_ideal_solar_cell_0.5_μm_thick_by_direct_absorption_percent": 1.1}, "structure": {"cell": {"a": 7.668, "b": 7.87, "c": 8.222, "alpha": 103.22, "beta": 112.06, "gamma": 105.14}, "sites": [["N", "2i", 0.1069, 0.3345, 0.2019], ["H", "2i", 0.0761, 0.3308, 0.7847], ["H", "2i", 0.2169, 0.1025, 0.6561], ["H", "2i", 0.2474, 0.9482, 0.328], ["H", "2i", 0.2963, 0.5024, 0.1289], ["H", "2i", 0.3319, 0.045, 0.092], ["H", "2i", 0.3539, 0.9544, 0.6617], ["H", "2i", 0.3792, 0.1015, 0.8766], ["Cu", "2i", 0.2635, 0.4655, 0.4812], ["C", "2i", 0.0311, 0.284, 0.8821], ["C", "2i", 0.0663, 0.8161, 0.8576], ["C", "2i", 0.0977, 0.8548, 0.7014], ["C", "2i", 0.1468, 0.8691, 0.1793], ["C", "2i", 0.1556, 0.3823, 0.0749], ["C", "2i", 0.1961, 0.9223, 0.047], ["C", "2i", 0.2737, 0.0139, 0.7297], ["O", "2i", 0.0358, 0.2499, 0.4615], ["Cl", "2i", 0.3553, 0.6062, 0.7852], ["Cl", "2i", 0.4821, 0.7161, 0.4741]], "relaxed_in": "r²SCAN+rVV10", "starting_structure": "a measured one from the Crystallography Open Database"}, "ground_state": {"method": "r²SCAN+rVV10", "program": "dft", "energy_above_hull_meV_per_atom": 213, "magnetic_order": "ferromagnetic", "kind_of_order_is_decided_in_this_method": false}, "notes_on_the_results": {"notes": ["Every transition is moved up by 1.59 eV, which makes the least direct gap 3.12 eV, as in HSE06. That is also its band gap.", "The transition across r²SCAN+rVV10's least direct gap, at the zone-boundary point k = (0, 0, 0.5), is forbidden or nearly so: its Kane energy 2|p|²/m is under 0.01 eV. The first transition at that point whose mean Kane energy is 1 eV or more lies 1.83 eV higher.", "Direct absorption that is under 1 per μm, but can still matter in a thick piece, begins at the least direct gap of 3.12 eV.", "Some polarisation reaches 1 per μm at 3.21 eV, but from 3.25 to 3.45 eV none does, and only at 3.73 eV do they all. The first polarisation lies at 41° from c and the last at 26° from b, 84° apart. In between, the strongest absorption falls back to 0.00 per μm, at 3.35 eV.", "Up to 10 eV, the mean ε₂, smoothed by 0.1 eV, has peaks of 3.4 at 5.6 eV and 1.8 at 7.6 eV.", "Sunlight (AM1.5G) offers 1.3 mA/cm² above the band gap of 3.12 eV, of which a film 500 nm thick on a mirror, with no reflection at its front, absorbs 0.4. With only the radiative loss of a perfect absorber with that gap, a film's efficiency would be 1.1%. That is as uncertain as the absorption near the edge.", "The shift exceeds the gap that it corrects, so the strength of the absorption near the edge is uncertain. Where that absorption is strong, the index is uncertain too, even at long wavelengths. In a magnet one shift for all transitions is crude, and those within an ion's own shell, which colour many such crystals, are missing. Local fields, which are strong in a molecule or a molecular ion, would lower the index most along its bonds, and can halve the birefringence, though they hardly changed a carbonate's.", "A weaker band lies below the main absorption, and the onset at 1 per μm may be either's.", "The remaining notes are on the crystal's structure and ground state.", "Its volume ends 6% smaller than in the measured structure from which it began. The calculation leaves out thermal and zero-point expansion.", "The magnetic order is undecided, since the lowest states are too close to rank with confidence.", "The gap depends on the order: in r²SCAN+rVV10 and on the same k-points, another state, with opposed spins and no net moment, has a gap that is 0.05 eV wider."]}, "run_times": {"this_property": ["HSE06 single point with band energies (38 atoms, 3×3×3 k-mesh, bands at 7 k-points, spin-polarised): 60 s on 16 vCPUs (AMD EPYC).", "r²SCAN+rVV10 single point with independent-particle optics (38 atoms, 120 k-points, 177 bands, k·p interpolation between the k-points, spin-polarised): 96 s on 16 vCPUs (AMD EPYC).", "r²SCAN+rVV10 single point with independent-particle optics (38 atoms, 120 k-points, 1 k-point for the optics, 51 empty bands, spin-polarised): 98 s on 16 vCPUs (AMD EPYC).", "Together these used 68 vCPU-minutes."]}}